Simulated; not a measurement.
{"material": "amorphous SiO₂/largely crystalline HfO₂ with an oxide layer of 75% Ta and 25% Ca", "family": "dipole layers between amorphous silica and largely crystalline hafnia", "design": {"dopant": "Ca", "codopant": "Ta", "share": 75}, "added_cations_1e14_per_cm2": {"Ca": 1.81, "Ta": 5.44}, "method": "Learned potentials made this structure. NEP89 quenched the two films, and PET-MAD relaxed them, and then, with every mass set to 25 u, melted the middle of the stack at 5000 K, held it at 3200 K for 4.5 ps, cooled it to 1400 K in 9 ps and then to 100 K, and relaxed it. r²SCAN at 500 eV (PAW, Γ point, dipole correction) then relaxed it for up to 12 steps, towards 0.12 eV/Å. Atoms tagged 0 stayed where the potentials put them, and those tagged 2 moved as one body. The undoped stacks' and crystalline oxides' values were calculated beforehand in the DFT code, with the same PAW files. A threshold shift is the vacuum step of a blank, which is the same stack with a layer of HfO₂, less this stack's.", "check_against_measurements": "This method missed its check: for six elements, differences between mean shifts were 0.32 V off, where 0.25 was allowed and predicting no change gives 0.44. That supports a large change's direction, and not its size. The other quantities are unchecked. No measured shift was compared for Ca.", "limits": "There is no silicon channel, gate metal or fixed charge, and the layer was put at the interface by hand. The potentials have no explicit long-range electrostatics. PET-MAD's energies favour large dipoles more than r²SCAN's do, so it probably exaggerates differences between layers. The slab's free faces can set its gap. The melt's height is fixed by an assumed volume for each oxide, which the added thickness mostly repeats.", "note": "This is one small glass. Its step scatters from glass to glass by 0.6 to 1.2 V, depending on the layer, so only the mean of many is a prediction. A state's shares are as the DFT code divides it among the atoms, and another division would give other shares.", "zero_of_the_shifts": "The blank only adds HfO₂ to HfO₂, which should shift nothing, yet its vacuum step lies 0.26 ± 0.05 V from that of the stack with no layer, for an unknown cause. So the zero of these shifts is unsure by about that much, and those from the blank were mostly more negative than the measured ones.", "threshold_shift_of_all_cells_V": {"mean": -0.268, "standard_error": 0.07, "cells": 128, "mean_from_the_stack_with_no_layer": -0.003}, "r2SCAN": {"vacuum_step_hafnia_less_silica_eV": -1.666, "slab_gap_eV": 3.945, "highest_filled_state_shares": {"O": 0.95, "Si": 0.01, "Hf": 0.01, "Ta": 0.01, "Ca": 0.02}, "lowest_empty_state_shares": {"O": 0.37, "Si": 0.01, "Hf": 0.09, "Ta": 0.53, "Ca": 0.01}, "threshold_shift_V": 0.75, "largest_force_left_eV_per_angstrom": 0.089, "dopants": {"Ca": {"effective_coordination_number": 4.82, "oxygen_bond_angstrom": 2.377, "share_of_its_oxygens_on_Si": 0.1, "share_of_its_oxygens_on_Hf": 0.7}, "Ta": {"effective_coordination_number": 5.32, "oxygen_bond_angstrom": 1.964, "share_of_its_oxygens_on_Si": 0.27, "share_of_its_oxygens_on_Hf": 0.5}}, "Si_O_Si_bridges": 44, "oxygens_on_one_Si": 8, "O_O_bonds": 0}, "structure_from_the_learned_potentials": {"cell_angstrom": [10.5, 10.5, 30.0], "elements": "O O O O O O O O O O Si O O Si O Si O Si Si Si O O Si O Si Si O O O O O O O O O Si Si Si Si O O O O Si Si Si Si O O O O O O Si O Si Si Si O Si Si O O O Si O O O O O O O O O Hf O O Hf O O O O Hf Hf O Hf Hf O O O O O O O Hf Hf Hf O O O Hf O O O O Hf O O O O O Hf Hf O O O O Hf O O O Hf Hf O O Hf Hf O O O Hf O Hf O O Hf Hf O Hf O Hf O O O Ta O O O O O Ta O O O O O Ta O O O O Ca Ta O Ta Ca O O Ta", "tags": "1111110101100110011011001100011111101000000011001010110101000101010000002122121222221111211211111221122111122212122222112121221122222111112122111111111111111111111111111", "positions_angstrom": [[3.022, 6.575, 12.807], [4.326, 4.15, 12.779], [9.876, 1.687, 12.516], [0.948, 0.817, 10.45], [10.02, 3.544, 10.471], [9.203, 6.048, 14.166], [4.453, 9.65, 7.024], [8.295, 1.426, 15.408], [8.537, 1.467, 6.575], [9.544, 5.982, 11.443], [4.354, 5.72, 12.37], [7.376, 3.233, 5.262], [0.946, 4.693, 7.264], [4.597, 2.827, 13.729], [5.671, 0.134, 10.834], [6.876, 3.673, 9.186], [5.668, 2.308, 6.787], [6.09, 0.297, 12.387], [0.813, 2.474, 10.541], [7.638, 4.477, 6.303], [7.624, 4.625, 10.256], [6.976, 2.112, 9.661], [7.037, 1.801, 6.048], [3.736, 7.984, 9.083], [0.602, 2.431, 13.27], [10.335, 10.288, 9.839], [4.227, 7.091, 6.676], [0.634, 2.072, 6.856], [2.06, 8.692, 7.157], [9.478, 9.89, 11.158], [5.259, 3.429, 15.063], [4.327, 5.896, 10.756], [7.638, 0.58, 12.503], [0.86, 1.466, 14.6], [0.346, 7.662, 13.042], [10.15, 5.696, 7.288], [9.414, 6.932, 12.753], [1.544, 3.213, 7.593], [5.978, 0.838, 9.434], [6.539, 0.26, 5.67], [0.088, 8.867, 8.99], [5.784, 6.479, 8.653], [7.687, 3.846, 7.801], [4.573, 2.698, 7.913], [6.377, 7.881, 12.373], [4.91, 7.104, 9.844], [0.469, 8.68, 7.408], [9.09, 5.178, 6.163], [5.944, 7.92, 10.801], [5.279, 3.87, 8.828], [5.858, 9.294, 13.034], [10.352, 9.984, 6.632], [1.579, 2.723, 11.981], [9.18, 0.212, 12.556], [9.738, 0.863, 8.762], [10.437, 5.142, 14.743], [5.798, 6.813, 7.046], [9.24, 4.958, 10.218], [4.536, 1.378, 8.869], [9.944, 0.983, 7.162], [3.575, 8.362, 7.494], [7.992, 7.753, 12.638], [6.461, 5.6, 6.216], [5.403, 1.637, 12.974], [6.073, 9.755, 6.887], [4.19, 9.954, 15.964], [9.519, 5.755, 8.781], [6.605, 8.215, 6.735], [3.15, 3.108, 7.253], [6.627, 10.364, 8.303], [1.504, 2.949, 9.181], [10.481, 7.232, 6.891], [4.555, 1.388, 22.92], [5.074, 4.987, 18.786], [1.053, 8.109, 24.31], [1.05, 9.363, 22.727], [2.723, 9.468, 18.08], [6.302, 5.524, 23.209], [4.842, 0.023, 18.936], [1.055, 6.637, 22.922], [6.301, 4.15, 24.68], [8.049, 9.365, 22.727], [9.802, 5.526, 23.21], [4.555, 2.857, 24.311], [6.267, 5.387, 21.042], [0.986, 3.924, 20.587], [9.745, 1.404, 19.262], [8.11, 2.675, 18.927], [8.052, 6.64, 22.92], [0.714, 5.002, 18.906], [1.345, 2.164, 19.604], [1.056, 4.112, 22.73], [6.275, 0.073, 21.073], [6.356, 2.836, 20.776], [1.506, 5.44, 17.092], [0.823, 9.257, 20.69], [2.839, 0.96, 18.838], [2.804, 1.71, 24.737], [2.802, 4.151, 24.688], [9.626, 8.042, 20.935], [8.05, 3.99, 20.561], [9.798, 1.711, 24.737], [2.805, 6.961, 24.738], [8.074, 5.398, 19.118], [10.24, 4.558, 16.233], [6.247, 6.702, 19.198], [1.056, 7.773, 19.432], [6.302, 9.401, 24.685], [8.053, 1.393, 22.911], [4.553, 6.64, 22.918], [2.755, 10.196, 20.86], [9.8, 0.275, 23.211], [4.64, 4.067, 20.558], [6.301, 6.958, 24.737], [9.803, 6.961, 24.736], [4.559, 9.364, 22.725], [4.55, 4.112, 22.729], [2.802, 0.275, 23.21], [2.8, 4.849, 21.021], [7.982, 0.198, 19.145], [1.052, 1.388, 22.927], [4.669, 9.269, 20.511], [4.554, 8.109, 24.31], [3.53, 7.578, 15.294], [2.803, 9.402, 24.679], [8.053, 2.859, 24.306], [6.306, 1.469, 19.299], [10.088, 1.631, 17.275], [8.053, 4.117, 22.724], [6.307, 1.708, 24.734], [8.052, 8.109, 24.311], [9.801, 4.152, 24.681], [6.305, 0.272, 23.209], [4.094, 2.362, 19.65], [1.239, 6.121, 15.021], [9.737, 6.614, 19.447], [7.989, 9.233, 20.551], [8.059, 7.853, 18.9], [1.053, 2.861, 24.314], [6.331, 8.047, 20.756], [2.804, 5.523, 23.214], [9.798, 9.402, 24.682], [9.861, 5.316, 21.084], [9.498, 9.398, 16.765], [9.788, 0.485, 15.689], [2.64, 1.396, 16.904], [9.791, 0.096, 21.062], [3.294, 1.977, 14.209], [10.268, 7.044, 17.407], [5.819, 7.681, 17.204], [5.185, 4.114, 16.883], [9.588, 10.005, 13.937], [2.299, 7.266, 17.297], [1.316, 9.637, 15.906], [0.212, 3.924, 13.744], [6.709, 5.11, 16.634], [2.141, 7.727, 13.967], [9.737, 2.823, 20.785], [4.381, 7.758, 19.203], [5.867, 2.519, 17.572], [2.56, 9.533, 13.727], [8.326, 3.264, 16.751], [0.85, 8.72, 17.573], [5.634, 6.552, 12.986], [2.741, 0.472, 15.248], [8.095, 7.531, 16.523], [0.552, 10.217, 18.869], [3.252, 4.561, 16.843], [4.031, 8.329, 17.041]]}, "structure_after_r2SCAN": {"cell_angstrom": [10.5, 10.5, 30.0], "elements": "O O O O O O O O O O Si O O Si O Si O Si Si Si O O Si O Si Si O O O O O O O O O Si Si Si Si O O O O Si Si Si Si O O O O O O Si O Si Si Si O Si Si O O O Si O O O O O O O O O Hf O O Hf O O O O Hf Hf O Hf Hf O O O O O O O Hf Hf Hf O O O Hf O O O O Hf O O O O O Hf Hf O O O O Hf O O O Hf Hf O O Hf Hf O O O Hf O Hf O O Hf Hf O Hf O Hf O O O Ta O O O O O Ta O O O O O Ta O O O O Ca Ta O Ta Ca O O Ta", "tags": "1111110101100110011011001100011111101000000011001010110101000101010000002122121222221111211211111221122111122212122222112121221122222111112122111111111111111111111111111", "positions_angstrom": [[2.817, 6.523, 12.76], [4.119, 4.122, 12.71], [9.689, 1.692, 12.399], [0.906, 0.807, 10.47], [9.975, 3.556, 10.42], [8.893, 6.025, 14.064], [4.453, 9.65, 7.024], [7.974, 1.497, 15.213], [8.537, 1.467, 6.575], [9.435, 6.018, 11.407], [4.174, 5.7, 12.329], [7.376, 3.233, 5.262], [0.946, 4.693, 7.264], [4.328, 2.786, 13.662], [5.566, 0.113, 10.796], [6.876, 3.673, 9.186], [5.668, 2.308, 6.787], [5.912, 0.294, 12.358], [0.754, 2.473, 10.514], [7.638, 4.477, 6.303], [7.587, 4.638, 10.253], [6.975, 2.109, 9.672], [7.037, 1.801, 6.048], [3.736, 7.984, 9.083], [0.362, 2.453, 13.208], [10.305, 10.277, 9.836], [4.227, 7.091, 6.676], [0.634, 2.072, 6.856], [2.06, 8.692, 7.157], [9.367, 9.889, 11.101], [4.883, 3.421, 15.028], [4.225, 5.878, 10.718], [7.462, 0.569, 12.435], [0.558, 1.527, 14.569], [0.103, 7.68, 13.026], [10.15, 5.696, 7.288], [9.189, 6.942, 12.708], [1.544, 3.213, 7.593], [5.978, 0.838, 9.434], [6.539, 0.26, 5.67], [0.088, 8.867, 8.99], [5.784, 6.479, 8.653], [7.687, 3.846, 7.801], [4.573, 2.698, 7.913], [6.184, 7.888, 12.371], [4.864, 7.069, 9.825], [0.469, 8.68, 7.408], [9.09, 5.178, 6.163], [5.84, 7.913, 10.796], [5.279, 3.87, 8.828], [5.647, 9.3, 13.021], [10.352, 9.984, 6.632], [1.43, 2.735, 11.995], [9.003, 0.218, 12.472], [9.738, 0.863, 8.762], [10.102, 5.118, 14.657], [5.798, 6.813, 7.046], [9.196, 4.97, 10.198], [4.536, 1.378, 8.869], [9.944, 0.983, 7.162], [3.575, 8.362, 7.494], [7.797, 7.791, 12.602], [6.461, 5.6, 6.216], [5.221, 1.631, 12.95], [6.073, 9.755, 6.887], [3.781, 9.936, 15.978], [9.519, 5.755, 8.781], [6.605, 8.215, 6.735], [3.15, 3.108, 7.253], [6.627, 10.364, 8.303], [1.504, 2.949, 9.181], [10.481, 7.232, 6.891], [3.997, 1.38, 22.849], [4.573, 4.987, 18.73], [0.495, 8.101, 24.238], [0.492, 9.355, 22.655], [2.207, 9.486, 18.055], [5.743, 5.516, 23.138], [4.318, 0.008, 18.873], [0.497, 6.629, 22.851], [5.743, 4.142, 24.608], [7.491, 9.357, 22.656], [9.244, 5.518, 23.138], [3.996, 2.849, 24.24], [5.717, 5.39, 20.984], [0.446, 3.936, 20.518], [9.213, 1.426, 19.203], [7.59, 2.697, 18.85], [7.494, 6.632, 22.848], [0.193, 5.028, 18.846], [0.815, 2.18, 19.545], [0.498, 4.104, 22.658], [5.73, 0.076, 21.005], [5.824, 2.845, 20.705], [1.038, 5.465, 17.055], [0.285, 9.274, 20.617], [2.317, 0.982, 18.774], [2.246, 1.702, 24.666], [2.244, 4.143, 24.617], [9.099, 8.052, 20.877], [7.514, 3.996, 20.491], [9.24, 1.703, 24.666], [2.246, 6.953, 24.666], [7.545, 5.426, 19.073], [9.846, 4.534, 16.135], [5.74, 6.702, 19.142], [0.524, 7.795, 19.358], [5.744, 9.393, 24.614], [7.495, 1.385, 22.84], [3.994, 6.632, 22.847], [2.215, 10.21, 20.808], [9.242, 0.267, 23.139], [4.101, 4.072, 20.491], [5.743, 6.951, 24.665], [9.244, 6.953, 24.664], [4.0, 9.356, 22.653], [3.992, 4.104, 22.657], [2.244, 0.267, 23.138], [2.257, 4.851, 20.954], [7.45, 0.212, 19.076], [0.493, 1.38, 22.855], [4.126, 9.272, 20.448], [3.996, 8.101, 24.238], [3.185, 7.525, 15.318], [2.245, 9.394, 24.607], [7.494, 2.851, 24.234], [5.775, 1.476, 19.236], [9.616, 1.66, 17.223], [7.494, 4.109, 22.652], [5.749, 1.7, 24.663], [7.494, 8.102, 24.239], [9.243, 4.145, 24.61], [5.747, 0.264, 23.138], [3.578, 2.361, 19.588], [0.9, 6.094, 14.964], [9.221, 6.634, 19.383], [7.457, 9.243, 20.482], [7.559, 7.882, 18.84], [0.494, 2.853, 24.243], [5.801, 8.058, 20.678], [2.245, 5.515, 23.143], [9.239, 9.394, 24.611], [9.322, 5.322, 21.012], [9.041, 9.444, 16.657], [9.433, 0.535, 15.604], [2.261, 1.432, 16.848], [9.243, 0.105, 20.989], [3.04, 1.888, 14.106], [9.754, 7.063, 17.326], [5.352, 7.704, 17.218], [4.712, 4.128, 16.827], [9.371, 10.032, 13.872], [1.779, 7.316, 17.223], [0.871, 9.76, 15.898], [-0.088, 3.937, 13.635], [6.233, 5.132, 16.617], [1.879, 7.648, 13.915], [9.198, 2.831, 20.727], [3.832, 7.744, 19.158], [5.359, 2.519, 17.513], [2.241, 9.477, 13.764], [7.867, 3.273, 16.645], [0.343, 8.752, 17.501], [5.428, 6.558, 12.977], [2.374, 0.47, 15.202], [7.596, 7.619, 16.507], [0.014, 10.229, 18.805], [2.785, 4.604, 16.792], [3.558, 8.341, 17.059]]}, "run_times": ["melt and quench of 2 cells with the learned potential PET-MAD, 64 runs (169 atoms): 2,121 to 4,996 s each on 4 vCPUs (AMD EPYC, Intel Xeon).", "r²SCAN relaxation, 128 runs (169 atoms): 104 to 1,045 s each on 16 vCPUs (AMD EPYC, Intel Xeon).", "HSE06 single point, 4 runs (169 atoms): 406 to 755 s each on 16 vCPUs (AMD EPYC)."]}